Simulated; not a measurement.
{"formula": "La3AuO6", "space_group": "P2/m", "property": "dielectric response", "method": {"name": "r²SCAN perturbation theory, at 0 K", "program": "dft", "known_error": "In our tests against measurements, in r²SCAN, electronic permittivities under 5, in transition metals' compounds, were typically 10% off (4 crystals), and static ones under 20 were 4% off (85, mostly measured at room temperature)."}, "notes": ["The indices and the reflectance, at normal incidence, hold well below the gap and above the vibrations, and the polarisability is by Clausius and Mossotti's relation. A single permittivity is a mean over directions, and the single index and the reflectance follow from the mean electronic permittivity. The principal indices are listed lowest first, and the birefringence is their spread.", "Tensors have x along a and y in the plane of a and b, and a Born tensor is that of the atom at its site's listed position, with a row for each direction of the field. An element's sites are numbered in the structure's order.", "The listed frequencies are harmonic, at Γ and transverse, with each degenerate set given once. Stability away from Γ wasn't calculated.", "The values leave out spin–orbit coupling.", "The remaining notes are on the crystal's structure and ground state.", "In our tests on compounds of Rh, Ir, Pd, Pt or Au with oxygen or a halogen, the gap in r²SCAN was typically 30 to 50% narrower than HSE06's, which may itself be too wide."], "caution": "Some of these results are doubtful; see the notes after them.", "values": {"static_permittivity": 18.3, "electronic_permittivity": 4.82, "ionic_permittivity": 13.5, "refractive_index": 2.2, "principal_refractive_indices": [2.044, 2.228, 2.307], "birefringence": 0.263, "reflectance_below_the_gap": 0.14, "electronic_polarisability_Å3_per_formula_unit": 20.8, "static_permittivity_tensor": [[15.3, 0, -0.3], [0, 18.9, 0], [-0.3, 0, 20.8]], "electronic_permittivity_tensor": [[4.5, 0, -0.39], [0, 5.32, 0], [-0.39, 0, 4.64]], "born_charges_e": [{"site": "La1", "mean": 4.15, "tensor": [[4.51, 0, -0.46], [0, 3.63, 0], [-0.07, 0, 4.3]]}, {"site": "La2", "mean": 4.35, "tensor": [[4.0, 0, 0.08], [0, 4.9, 0], [0.06, 0, 4.15]]}, {"site": "Au", "mean": 1.75, "tensor": [[0.88, 0, -1.1], [0, 2.84, 0], [-1.24, 0, 1.52]]}, {"site": "O1", "mean": -2.78, "tensor": [[-2.45, 0, 0.19], [0, -2.86, 0], [-0.01, 0, -3.05]]}, {"site": "O2", "mean": -2.26, "tensor": [[-2.13, -0.36, 0.25], [-0.49, -2.64, 0.55], [0.3, 0.43, -2.01]]}], "infrared_active_frequencies_cm-1": [98, 109, 114, 118, 129, 194, 260, 277, 287, 297, 352, 358, 437, 531, 614], "permittivity_that_each_adds": [2.01, 0.87, 1.69, 0.79, 0.94, 0.0, 2.24, 1.81, 0.25, 0.95, 0.26, 0.28, 0.79, 0.5, 0.12], "other_optical_frequencies_cm-1": [50, 113, 168, 190, 234, 302, 319, 358, 365, 527, 565, 629], "highest_polar_longitudinal_frequency_cm-1": 660}, "structure": {"cell": {"a": 3.993, "b": 5.75, "c": 6.978, "beta": 104.17}, "sites": [["La", "1a", 0, 0, 0], ["La", "2n", 0.3859, 0.5, 0.726], ["Au", "1c", 0, 0, 0.5], ["O", "2j", 0.5, 0.2536, 0], ["O", "4o", 0.1378, 0.2494, 0.3335]], "relaxed_in": "r²SCAN", "starting_structure": "a calculated one, made by putting other elements into a structure from the Materials Project or the Crystallography Open Database and relaxing it with the learned potential PET-OMat"}, "ground_state": {"method": "r²SCAN", "program": "dft", "energy_above_hull_meV_per_atom": 0, "magnetic_order": "none"}, "notes_on_the_results": {"notes": ["The k-mesh may be coarse for the vibrations. It wasn't refined further, since a small error in their forces would change the static permittivity by under 4%.", "Of the 13.5 that the ions add to the mean permittivity, 2.24 comes from the vibration at 260 cm⁻¹ (kinetic energy 84% O), 2.01 from that at 98 cm⁻¹ (54% Au and 42% La) and 1.81 from that at 277 cm⁻¹ (84% O and 15% La). The polar vibrations' mean frequency, weighted by what each adds and taken over inverse squares, is 149 cm⁻¹.", "The lowest optical vibration's kinetic energy is 50% O and 50% La, and the highest one's 100% O.", "The structure's symmetry forbids piezoelectricity.", "The remaining notes are on the crystal's structure and ground state.", "The crystal's relaxation began in space group P-1 with 10 atoms in the primitive cell, and ended within 0.03 Å of the higher symmetry of space group P2/m."]}, "run_times": {"this_property": ["r²SCAN DFPT Γ-point phonons, permittivity and Born charges with their ground state (10 atoms, 90 k-points, further k-points of its own for the field's response): 25 s on 16 vCPUs (AMD EPYC)."]}}